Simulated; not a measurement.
{"formula": "Ca2La4Bi3N2", "space_group": "I4/mmm", "property": "plasma frequency and Fermi velocity", "method": {"name": "r²SCAN+rVV10", "program": "The DFT code and BoltzTraP2 26.3.1", "known_error": "In our tests on 28 metals, its plasma frequencies missed the measured ones by 13% in the median and were mostly too high, most of all in the magnets Fe and FeSn, at 1.7 and 2.6 times the measured."}, "notes": ["BoltzTraP2 interpolated the bands from 198 irreducible k-points. The sums over the Fermi surface are at 300 K, without spin–orbit coupling. The plasma frequency is Drude's, unscreened. All electrons are taken to have one mean free path λ, which isn't calculated. Correlations that make electrons heavier are left out."], "structure": {"cell": {"a": 4.951, "c": 26.162}, "sites": [["Ca", "4e", 0, 0, 0.3044], ["La", "8g", 0, 0.5, 0.0888], ["Bi", "2a", 0, 0, 0], ["Bi", "4e", 0, 0, 0.1807], ["N", "4e", 0, 0, 0.3954]], "relaxed_in": "r²SCAN+rVV10", "starting_structure": "a calculated one from the Alexandria database"}, "values": {"plasma_frequency_eV": 1.84, "rms_fermi_velocity_1e5_m_per_s": 3.54, "resistivity_times_mean_free_path_1e-16_ohm_m2": 55.6, "lowest_plasma_frequency_eV": 0.7, "highest_plasma_frequency_eV": 2.2, "resistivity_times_mean_free_path_along_best_axis_1e-16_ohm_m2": 38.8, "resistivity_times_mean_free_path_along_worst_axis_1e-16_ohm_m2": 400}, "ground_state": {"method": "r²SCAN+rVV10", "program": "dft", "energy_above_hull_meV_per_atom": 87, "magnetic_order": "none"}, "notes_on_the_results": {"notes": ["The plasma frequency is 2.20 eV in the ab plane and 0.70 along c, with a root mean square of 1.84. On their own k-mesh, these sums have 0.30 states per eV and atom at the Fermi level.", "The resistivity times λ is 38.8 × 10⁻¹⁶ Ω m² in the ab plane and 400 along c, with a harmonic mean of 55.6."]}, "run_times": {"this_property": ["r²SCAN+rVV10 single point with band energies, 5 runs (11 atoms, 128 k-points): from 11 s (bands at 72 k-points) to 46 s (bands at 320 k-points) on 16 vCPUs (AMD EPYC), summing to 2.1 min.", "BoltzTraP2, band interpolation and Boltzmann transport, 3 runs (11 atoms, 3 bands): from 2 s (35 irreducible k-points) to 2 s (198 irreducible k-points) on 4 vCPUs (Intel Xeon), summing to 6 s.", "Together these used 34 vCPU-minutes."]}}